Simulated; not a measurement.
{"formula": "Cu2MgSiS4", "space_group": "I-42m", "property": "refractive index and optical absorption", "method": {"name": "r²SCAN by independent particles, moved to HSE06's gap, without excitons, local fields, phonons or spin–orbit coupling", "program": "dft", "known_error": "In our tests on 54 crystals with direct gaps over 1.2 eV, it missed the refractive index measured below the gap by 3% on average, while Abbe numbers were about a quarter too high, and absorption near the edge was often only half the measured."}, "notes": ["The onsets share the error of HSE06's gap. In our tests on 80 compounds of Cu or Ag, HSE06 missed the measured gap by 0.35 eV on average, and was usually too narrow.", "The remaining notes are on the crystal's structure and ground state.", "r²SCAN puts Cu's and Ag's filled d levels too high, so such a compound's gap is typically 0.6 to 1.1 eV too narrow, and can close."], "values": {"refractive_index_at_long_wavelengths": 2.39, "electronic_permittivity": 5.71, "refractive_index_at_589_nm": 2.51, "refractive_index_at_589_nm_by_polarisation": {"across c": 2.48, "along c": 2.56}, "birefringence_at_long_wavelengths": 0.059, "birefringence_at_589_nm": 0.076, "abbe_number": 15, "onset_of_direct_absorption_at_1_per_μm_eV": 3.09, "onset_above_band_gap_eV": 0.11, "onset_of_direct_absorption_at_10_per_μm_eV": 3.87, "direct_absorption_at_589_nm_per_μm": 0, "efficiency_of_an_ideal_solar_cell_0.5_μm_thick_by_direct_absorption_percent": 3.6}, "structure": {"cell": {"a": 5.391, "c": 10.228}, "sites": [["Cu", "4d", 0, 0.5, 0.25], ["Mg", "2a", 0, 0, 0], ["Si", "2b", 0, 0, 0.5], ["S", "8i", 0.2249, 0.2249, 0.3742]], "relaxed_in": "r²SCAN", "starting_structure": "a calculated one from the Open Quantum Materials Database"}, "ground_state": {"method": "r²SCAN", "program": "dft", "energy_above_hull_meV_per_atom": 3, "magnetic_order": "none"}, "notes_on_the_results": {"notes": ["Every transition is moved up by 0.86 eV, which makes the least direct gap 2.98 eV, as in HSE06. That is also its band gap.", "The transition across r²SCAN's least direct gap, at Γ, is allowed: its Kane energy 2|p|²/m is 1.91 eV, as a mean over polarisations (2.9 across c and 0.00 along c). That is summed over the 2 transitions within about 0.03 eV of the lowest.", "Some polarisation reaches 1 per μm at 3.03 eV, and at 3.37 eV all of them do, a spread of 0.34 eV. By axis, it is first reached at 3.03 eV across c and 3.37 eV along c.", "Up to 10 eV, the mean ε₂, smoothed, has peaks of 9.3 at 5.2 eV, 8.9 at 8.0 eV and 7.3 at 9.4 eV.", "Sunlight (AM1.5G) offers 2.0 mA/cm² above the band gap of 2.98 eV, of which a film 500 nm thick on a mirror, with no reflection at its front, absorbs 1.5. With only the radiative loss of a perfect absorber with that gap, a film's efficiency would be 3.6%."]}, "run_times": {"this_property": ["HSE06 single point with band energies (8 atoms, 75 k-points, bands at 4 k-points): 23 s on 16 vCPUs (AMD EPYC).", "r²SCAN single point with independent-particle optics, 2 runs (8 atoms, 147 k-points): 10 s (1 k-point for the optics, 14 empty bands) and 65 s (30 empty bands) on 4 vCPUs (AMD EPYC).", "Together these used 11 vCPU-minutes."]}}